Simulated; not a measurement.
{"formula": "CrMnAs", "space_group": "P4/nmm", "property": "shifts of the vibrations at Γ with pressure", "method": {"name": "harmonic modes at Γ, from force constants by displacements in r²SCAN, in cells with 2% less and more volume, with the shape and atoms relaxed, in the same magnetic order", "program": "The DFT code, with our own scripts for the modes and their slopes", "known_error": "In our only test on a metal, Sb, the slope was nearly twice the measured one, while in 14 insulators without moments, half of 62 measured slopes, all under 10 cm⁻¹ per GPa, were met within 0.4."}, "notes": ["A Grüneisen parameter is −d ln ν/d ln V, and a slope is that times the frequency over the bulk modulus, both at zero pressure and 0 K.", "In our tests, two codes' Grüneisen parameters differed by up to 0.15 for lines above 170 cm⁻¹, and mostly by up to 0.4 for those from 90 to 150, and none under 90 was compared. For a line near 90 cm⁻¹ that pressure softens fast, they were −5.9 and −4.4.", "In our tests on 20 non-magnetic metals in r²SCAN, 1.5 times the k-points along each axis changed the highest line's Grüneisen parameter by 3% or less in 18, and by 10 and 14% in the other two.", "The magnetic order lowers the symmetry, and so splits some lines. Their means are given.", "The k-points can move a metal's low modes far: in our tests a denser mesh raised one by half in one metal, and made a large imaginary one real in another.", "The remaining notes are on the crystal's structure and ground state.", "r²SCAN puts the magnetic metals Cr, Fe and Co too low in energy beside many of their compounds, so one that has been made can seem unstable, most of all where that element is among its competing phases.", "r²SCAN can give a metal moments that are too large, or that the real one lacks, and can choose the wrong order.", "r²SCAN's large moments on Cr or Mn made several metals' volumes over 5% too large in our tests."], "caution": "Some of these results are doubtful; see the notes after them.", "values": {"highest_mode_slope_cm-1_per_GPa": 4.8, "highest_mode_gruneisen_parameter": 1.28, "least_gruneisen_parameter_of_modes_from_50_cm-1": 1.1, "modes": [{"frequency_cm-1": 82, "symmetry": "Eg", "allowed_in": "Raman", "gruneisen_parameter": 1.2, "slope_cm-1_per_GPa": 1.4, "kinetic_energy_and_motion": "As 50%, Mn 38%"}, {"frequency_cm-1": 118, "symmetry": "Eg", "allowed_in": "Raman", "gruneisen_parameter": 3.7, "slope_cm-1_per_GPa": 6.4, "kinetic_energy_and_motion": "Mn 56%, Cr 27%, As 17%; stretches Mn–As"}, {"frequency_cm-1": 134, "symmetry": "Eu", "allowed_in": "infrared", "gruneisen_parameter": 2.4, "slope_cm-1_per_GPa": 4.8, "kinetic_energy_and_motion": "Mn 67%, Cr 25%; stretches Mn–As"}, {"frequency_cm-1": 151, "symmetry": "A1g", "allowed_in": "Raman", "gruneisen_parameter": 1.1, "slope_cm-1_per_GPa": 2.4, "kinetic_energy_and_motion": "Mn 70%, As 30%"}, {"frequency_cm-1": 198, "symmetry": "Eu", "allowed_in": "infrared", "gruneisen_parameter": 1.5, "slope_cm-1_per_GPa": 4.3, "kinetic_energy_and_motion": "As 51%, Cr 46%; stretches Cr–As and Mn–As"}, {"frequency_cm-1": 212, "symmetry": "A2u", "allowed_in": "infrared", "gruneisen_parameter": 1.58, "slope_cm-1_per_GPa": 4.8, "kinetic_energy_and_motion": "Mn 68%, Cr 22%"}, {"frequency_cm-1": 215, "symmetry": "B1g", "allowed_in": "Raman", "gruneisen_parameter": 1.51, "slope_cm-1_per_GPa": 4.7, "kinetic_energy_and_motion": "Cr 100%; stretches Cr–As"}, {"frequency_cm-1": 218, "symmetry": "A1g", "allowed_in": "Raman", "gruneisen_parameter": 1.46, "slope_cm-1_per_GPa": 4.6, "kinetic_energy_and_motion": "As 70%, Mn 30%; stretches Mn–As"}, {"frequency_cm-1": 225, "symmetry": "Eg", "allowed_in": "Raman", "gruneisen_parameter": 1.72, "slope_cm-1_per_GPa": 5.6, "kinetic_energy_and_motion": "Cr 61%, As 33%; stretches Cr–As"}, {"frequency_cm-1": 257, "symmetry": "A2u", "allowed_in": "infrared", "gruneisen_parameter": 1.28, "slope_cm-1_per_GPa": 4.8, "kinetic_energy_and_motion": "Cr 49%, As 49%; stretches Cr–As"}], "bulk_modulus_GPa": 69, "percent_change_of_axes_for_1_percent_of_volume": {"a": 0.42, "c": 0.15}}, "structure": {"origin_choice": 2, "cell": {"a": 3.883, "c": 6.407}, "sites": [["Cr", "2a", 0.75, 0.25, 0], ["Mn", "2c", 0.25, 0.25, 0.3387], ["As", "2c", 0.25, 0.25, 0.733]], "relaxed_in": "r²SCAN", "starting_structure": "a calculated one from the Open Quantum Materials Database"}, "ground_state": {"method": "r²SCAN", "program": "dft", "energy_above_hull_meV_per_atom": 33, "magnetic_order": "antiferromagnetic"}, "notes_on_the_results": {"notes": ["If it's really a metal, free electrons largely hide the infrared lines.", "A separate calculation of its harmonic spectrum, by frozen waves, found no imaginary mode at its own wavevectors.", "The remaining notes are on the crystal's structure and ground state.", "In its magnetic order, a distortion strains the crystal by up to 0.5% and shifts atoms by up to 0.05 Å, which is averaged out in the structure that is given."]}, "run_times": {"this_property": ["r²SCAN relaxation in a fixed cell, 6 runs (6 atoms, 972 k-points, spin-polarised): from 32 s (2 steps) to 49 s (4 steps) on 16 vCPUs (AMD EPYC), summing to 4.2 min.", "r²SCAN finite-difference Γ-point phonons with their ground state, 3 runs (6 atoms, 972 k-points, spin-polarised): 4.9 to 17 min each on 16 vCPUs, summing to 28 min.", "Together these used 8.7 vCPU-hours."]}}